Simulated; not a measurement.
{"formula": "Ag3SbTe4", "space_group": "Pmn2_1", "property": "relaxed structure and formation energy", "method": {"name": "r²SCAN+rVV10", "program": "dft", "known_error": "On compounds with a large volume per atom in our tests, it missed measured formation enthalpies by 0.06 eV per atom and volumes by 1.7% on average. Its competing phases and elements may have used any of our builds. Put on one zero, their energies agreed within 0.13 meV per atom in nine of ten, but about one magnetic run in fifty ended in another state."}, "notes": ["A learned potential took the relaxation's first steps, and DFT finished it. No distortion of lower symmetry was looked for, except any that an order of spins or orbitals brings, so the crystal may be unstable against one.", "The values with spin–orbit coupling rest on a further run, with no atom moved. All the others leave it out.", "The hull is built from a list of measured and predicted phases of these elements, in the same method. Most of those were relaxed by a learned potential and then loosely by DFT, which in a few left the potential's cell as it was.", "In our tests the cohesive energies of 22 transition metals missed by 0.4 eV per atom on average, and a compound carries its elements' errors in proportion.", "A label such as Ag1 counts that element's sites, in the structure's order.", "The formation energy is relative to fcc Ag, rhombohedral Sb and trigonal Te.", "r²SCAN+rVV10 puts Cu's and Ag's filled d levels too high, so such a compound's gap is typically 0.6 to 1.1 eV too narrow, and can close."], "caution": "Some of these results are doubtful; see the notes after them.", "values": {"formation_energy_eV_per_atom": -0.004, "energy_above_hull_meV_per_atom": 83, "cohesive_energy_eV_per_atom": 2.79, "band_gap_eV": 0.0, "states_at_fermi_level_per_eV_per_atom": 0.03, "unenhanced_sommerfeld_coefficient_mJ_per_K2_per_mol_of_atoms": 0.07, "density_g_per_cm3": 6.12, "volume_Å3_per_atom": 32.43, "magnetic_order": "none", "formation_energy_with_spin_orbit_eV_per_atom": -0.002, "band_gap_with_spin_orbit_eV": 0.0, "states_at_fermi_level_with_spin_orbit_per_eV_per_atom": 0.05, "dimensions_of_bonding": 3, "is_polar": true, "nearest_neighbours_Å": {"Ag–Te": 2.74, "Sb–Te": 2.76}, "neighbours": {"Ag1": "4 Te (1 at 2.75, 2 at 2.79 and 1 at 2.80 Å) [AgTe₄ tetrahedron, angles 105 to 115°]", "Ag2": "4 Te (2 at 2.74, 1 at 2.75 and 1 at 2.80 Å) [AgTe₄ tetrahedron, angles 101 to 118°]", "Sb": "4 Te (1 at 2.76, 1 at 2.77 and 2 at 2.78 Å) [SbTe₄ tetrahedron, angles 107 to 115°]", "Te1": "3 Ag (2 at 2.74 and 1 at 2.80 Å) and 1 Sb at 2.76 Å", "Te2": "3 Ag at 2.75 Å and 1 Sb at 2.77 Å", "Te3": "3 Ag (1 at 2.74, 1 at 2.79 and 1 at 2.80 Å) and 1 Sb at 2.78 Å"}, "lowest_mixture_of_other_formulas": [{"formula": "Ag2Te", "space_group": "P2_1/c", "share_of_atoms": 0.531, "formation_energy_eV_per_atom": -0.081, "structure_is_from": "the Materials Project"}, {"formula": "AgSb6Te10", "space_group": "R-3m", "share_of_atoms": 0.354, "formation_energy_eV_per_atom": -0.124, "structure_is_by_analogy": true}, {"formula": "Te", "share_of_atoms": 0.115}], "energy_above_that_mixture_meV_per_atom": 83}, "structure": {"cell": {"a": 8.965, "b": 7.778, "c": 7.442}, "sites": [["Ag", "2a", 0, 0.1513, 0], ["Ag", "4b", 0.2416, 0.3201, 0.47], ["Sb", "2a", 0, 0.8327, 0.4846], ["Te", "2a", 0, 0.1611, 0.6236], ["Te", "2a", 0, 0.814, 0.1122], ["Te", "4b", 0.249, 0.343, 0.1025]], "relaxed_in": "r²SCAN+rVV10", "before_relaxation": {"source": "a calculated one from the Alexandria database", "space_group": "Pmn2_1", "cell": {"a": 9.132, "b": 7.907, "c": 7.532}, "sites": [["Ag", "2a", 0, 0.1551, 0], ["Ag", "4b", 0.2443, 0.3233, 0.4795], ["Sb", "2a", 0, 0.8323, 0.4886], ["Te", "2a", 0, 0.1626, 0.6231], ["Te", "2a", 0, 0.819, 0.1144], ["Te", "4b", 0.249, 0.3413, 0.1089]]}}, "notes_on_the_results": {"notes": ["The states at the Fermi level are averaged over about 0.1 eV. Its bands overlap so little that this average may be what gives it most of them, so they and the Sommerfeld coefficient are only rough.", "Through its 4 Te, each Ag shares corners with 8 Ag (Ag–Te–Ag 103 to 115°) and 4 Sb. Through its 4 Te, Sb shares corners with 12 Ag.", "Another structure of this formula, one from Alexandria in space group C2/m, lies 60 meV per atom below the crystal. That structure has a formation energy of −0.064 eV per atom and 26.0 Å³ per atom, and is listed with 8 atoms in its primitive cell. On its own mesh of k-points, that structure's gap is zero in r²SCAN+rVV10.", "No moments survive from a start with parallel spins.", "Any gap is under 0.05 eV, as the valence and conduction bands touch or nearly do. They are at most 0.01 eV apart.", "With spin–orbit coupling it has no gap, as the valence and conduction bands touch. Without it there is none, as they touch."]}, "run_times": {"relaxation_and_ground_state": ["The learned potential PET-MAD, first guess at the structure, which DFT may not use (16 atoms): 18 s on 4 vCPUs (AMD EPYC).", "r²SCAN+rVV10 single point, 2 runs (16 atoms): 28 s (36 k-points, light settings) and 52 s (3×3×3 k-mesh, spin-polarised) on 4 vCPUs (AMD EPYC).", "r²SCAN+rVV10 single point, 3 runs (16 atoms): from 16 s (36 k-points, spin-polarised, light settings) to 24 s (128 k-points) on 16 vCPUs (AMD EPYC), summing to 58 s.", "r²SCAN+rVV10 relaxation (16 atoms, 36 k-points, 6 steps): 25 s on 16 vCPUs (AMD EPYC).", "r²SCAN+rVV10 single point with band energies, 3 runs (16 atoms, 54 k-points): from 20 s (bands at 20 k-points) to 36 s (bands at 71 k-points) on 16 vCPUs (AMD EPYC), summing to 80 s.", "r²SCAN+rVV10 single point with band energies (16 atoms, 54 k-points, bands at 3 k-points): 42 s on 4 vCPUs (AMD EPYC).", "r²SCAN+rVV10 single point with density of states (16 atoms, 32 k-points, 256-point k-mesh for the density of states): 43 s on 16 vCPUs (AMD EPYC).", "r²SCAN+rVV10+SOC single point with density of states (16 atoms, 32 k-points, 256-point k-mesh for the density of states): 8.3 min on 16 vCPUs (AMD EPYC).", "r²SCAN+rVV10+SOC single point with band energies (16 atoms, 32 k-points, bands at 16 k-points): 51 s on 16 vCPUs (AMD EPYC).", "Together these used 3.5 vCPU-hours."]}}